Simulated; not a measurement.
{"formula": "Zr2ICl5", "space_group": "Amm2", "property": "refractive index and optical absorption", "method": {"name": "r²SCAN+rVV10 by independent particles, moved to HSE06's gap, without excitons, local fields, phonons or spin–orbit coupling", "program": "dft", "known_error": "In our tests on 54 crystals with direct gaps over 1.2 eV, it missed the refractive index measured below the gap by 3% on average, while Abbe numbers were about a quarter too high, and absorption near the edge was often only half the measured."}, "notes": ["Coordinates of k are in the reciprocal axes of the conventional cell."], "caution": "Some of these results are doubtful; see the notes after them.", "values": {"refractive_index_at_long_wavelengths": 2.7, "electronic_permittivity": 8.39, "refractive_index_at_589_nm": 1.56, "refractive_index_at_589_nm_by_polarisation": {"along a": 0.68, "along b": 1.94, "along c": 2.07}, "birefringence_at_long_wavelengths": 2.274, "birefringence_at_589_nm": 1.395, "abbe_number": null, "onset_of_direct_absorption_at_1_per_μm_eV": 1.2, "onset_above_band_gap_eV": 0.24, "onset_of_direct_absorption_at_10_per_μm_eV": 1.24, "direct_absorption_at_589_nm_per_μm": 22, "efficiency_of_an_ideal_solar_cell_0.5_μm_thick_by_direct_absorption_percent": 25.9}, "structure": {"cell": {"a": 6.118, "b": 11.075, "c": 6.897}, "sites": [["Zr", "4c", 0.2421, 0, 0], ["I", "2a", 0, 0, 0.355], ["Cl", "2b", 0.5, 0, 0.7039], ["Cl", "4d", 0, 0.1583, 0.8439], ["Cl", "4e", 0.5, 0.1624, 0.1331]], "relaxed_in": "r²SCAN+rVV10", "starting_structure": "a calculated one from the Open Quantum Materials Database"}, "ground_state": {"method": "r²SCAN+rVV10", "program": "dft", "energy_above_hull_meV_per_atom": 13, "magnetic_order": "none"}, "notes_on_the_results": {"notes": ["Every transition is moved up by 0.53 eV, which makes the least direct gap 0.98 eV, as in HSE06. The band gap in HSE06 is 0.96 eV, and without phonons nothing is absorbed between the two.", "The transition across r²SCAN+rVV10's least direct gap, at the zone-boundary point k = (0.5, 0.5, 0.5), is forbidden or nearly so: its Kane energy 2|p|²/m is under 0.01 eV. The first transition at that point whose mean Kane energy is 1 eV or more lies 0.40 eV higher.", "Some polarisation reaches 1 per μm at 1.18 eV, and at 3.41 eV all of them do, a spread of 2.23 eV. By axis, it is first reached at 1.18 eV along a, 3.41 eV along b and 3.24 eV along c.", "Up to 8 eV, the mean ε₂, smoothed by 0.1 eV, has 5 peaks, of which the lowest in energy and the most prominent are 21 at 1.4 eV, 2.7 at 5.2 eV, 3.6 at 6.7 eV and 3.9 at 7.3 eV.", "Light of 589 nm lies above the direct gap, so the index there is the real part of a complex one, which we haven't tested and which can change fast with the wavelength. The mean index doesn't rise from 656 nm to 486, where it is 1.67 and 1.50, so it has no Abbe number.", "The mean indices, the absorption, its onsets and the efficiency are from n and k averaged over the three principal polarisations, whose permittivities are the eigenvalues of the complex tensor. The electronic permittivity is the mean of those eigenvalues in the static limit, and so needn't be the mean index squared. At 589 nm the three polarisations have indices of 0.68, 1.94 and 2.07, and coefficients 4πk/λ of 64, 0.23 and 0.34 per μm. Where the polarisations differ much, a real film or powder can be far from their mean, depending on its grains' size and orientation. For the first polarisation, ε₁ is negative, and a flat face would reflect 77% of the light, so the coefficient says how fast light dies away inside the crystal, and not how much of a beam is absorbed. Strong transitions at lower photon energies push at least one polarisation's ε₁ near or below zero there. Local fields and those transitions' lifetimes would move and weaken that resonance, so the values at this wavelength are only rough.", "Sunlight (AM1.5G) offers 50.6 mA/cm² above the band gap of 0.96 eV, of which a film 500 nm thick on a mirror, with no reflection at its front, absorbs 42.3. With only the radiative loss of a perfect absorber with that gap, a film's efficiency would be 25.9%. That is as uncertain as the absorption near the edge.", "The shift exceeds the gap that it corrects, so the strength of the absorption near the edge is uncertain. Local fields would lower the index and the absorption most for light polarised perpendicular to its chains. If p, d or f levels of I form a band edge, spin–orbit coupling mixes them, which can brighten a weak or forbidden transition, though not one that parity forbids, and can shrink the spread between polarisations.", "The onsets share the error of HSE06's gap. In our tests on 27 semiconductors to which it gave under 1 eV, HSE06 missed the measured gap by 0.2 eV on average.", "The remaining notes are on the crystal's structure and ground state.", "In r²SCAN+rVV10, a gap as narrow as this crystal's is often half the real one, or less."]}, "run_times": {"this_property": ["HSE06 single point with band energies (8 atoms, 64 k-points, bands at 1 k-point): 14 s on 16 vCPUs (Intel Xeon).", "r²SCAN+rVV10 single point with independent-particle optics (8 atoms, 150 k-points, 75-point k-mesh for the optics, 90 bands, k·p interpolation between the k-points): 75 s on 4 vCPUs (Intel Xeon).", "r²SCAN+rVV10 single point with independent-particle optics (8 atoms, 150 k-points, 1 k-point for the optics, 21 empty bands): 46 s on 4 vCPUs (Intel Xeon).", "Together these used 12 vCPU-minutes."]}}